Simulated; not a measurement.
{"formula": "YCoAg", "space_group": "Cmcm", "property": "electric field gradients and quadrupole couplings", "method": {"name": "r²SCAN", "program": "dft", "known_error": "In our tests on 74 crystals, none a known magnet or with a U, 83 quadrupole couplings lay typically 10% from the measured ones, but small ones can be far off, and in four salts with nearly degenerate d orbitals Fe's Mössbauer splittings were mostly 1.6 to 3 times too large."}, "notes": ["The gradients are for atoms at rest. Vzz is the tensor's principal value of largest size. A coupling is the size of eQVzz/h, for the isotope's tabulated quadrupole moment Q (Stone, IAEA, INDC(NDS)-0833, 2021).", "The gradients are those of the magnetic state, whose order, uneven filling of the orbitals or slight distortion can give a site a gradient or an asymmetry that the structure's symmetry forbids. Where it makes a site's atoms differ, the largest is given. An NQR line leaves out the hyperfine field of that order, which would split it.", "The remaining notes are on the crystal's structure and ground state.", "r²SCAN puts the magnetic metals Cr, Fe and Co too low in energy beside many of their compounds, so one that has been made can seem unstable, most of all where that element is among its competing phases.", "r²SCAN can give a metal moments that are too large, or that the real one lacks, and can choose the wrong order."], "caution": "Some of these results are doubtful; see the notes after them.", "values": {"sites": {"Y": {"Vzz_1e21_V_per_m2": -2.31, "asymmetry": 0.35}, "Co": {"Vzz_1e21_V_per_m2": -2.64, "asymmetry": 1.0, "isotope": "59Co", "quadrupole_coupling_size_MHz": 26.8, "highest_NQR_line_MHz": 5.13}, "Ag": {"Vzz_1e21_V_per_m2": -2.13, "asymmetry": 0.6}}}, "structure": {"cell": {"a": 3.839, "b": 16.215, "c": 3.788}, "sites": [["Y", "4c", 0, 0.102, 0.25], ["Co", "4c", 0, 0.4661, 0.25], ["Ag", "4c", 0, 0.2932, 0.25]], "relaxed_in": "r²SCAN", "starting_structure": "a calculated one from the Alexandria database"}, "ground_state": {"method": "r²SCAN", "program": "dft", "energy_above_hull_meV_per_atom": 76, "magnetic_order": "antiferromagnetic"}, "notes_on_the_results": {"notes": ["By Löwdin's projections, Co's d orbitals hold 7.85 electrons, and dxy + dx²−y² − (dxz + dyz)/2 − dz² is −0.05, with z along the axis of Vzz. These counts move charge from anions to cations, so they compare only between sites with like neighbours, and to about 0.03 electron. A positive imbalance makes Vzz more positive, but uneven p orbitals, which aren't counted, often outweigh it.", "At Y and Ag, a coarser mesh of k-points may change the gradient by up to a quarter, or by 0.04 × 10²¹ V/m² where it is small.", "Where the asymmetry is near 1, Vzz's sign and axis say little."]}, "run_times": {"this_property": ["r²SCAN single point with electric field gradients, 2 runs (12 atoms, spin-polarised): 54 s (378 k-points) and 92 s (800 k-points) on 16 vCPUs (AMD EPYC).", "r²SCAN single point (12 atoms, 378 k-points, spin-polarised): 47 s on 16 vCPUs (AMD EPYC).", "Together these used 51 vCPU-minutes."]}}